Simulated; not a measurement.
{"formula": "Au2Sb3Xe2F19", "space_group": "P-1", "property": "spin–orbit splittings at the band edges", "method": {"name": "r²SCAN with spin–orbit coupling", "program": "dft", "known_error": "In our tests on 11 semiconductors with no atom heavier than tellurium, r²SCAN's split-off energies were typically 5% under the measured ones (in Carrier and Wei, arXiv:cond-mat/0403409), while its gaps are usually too narrow, and its spin splittings have had only one test against measurement (Sakano et al., arXiv:1205.3005)."}, "notes": ["The bands, and so the gap, were made self-consistent with spin–orbit coupling, with no atom moved.", "The crystal has an inversion, which with time reversal keeps every level twofold, so no band's spins are split.", "Coordinates of k are in the reciprocal axes of the conventional cell."], "caution": "The crystal's structure or ground state is in some doubt; see the notes after the results.", "values": {"r²SCAN_gap_without_the_coupling_eV": 0.98, "r²SCAN_gap_with_the_coupling_eV": 0.96, "valence_top_at": "near k = (0.15, 0.12, 0.33)", "conduction_bottom_at": "near k = (−0.46, 0.54, 0.46)", "valence_spin_splitting_meV": 0, "valence_spin_splitting_coefficient_α_eV_Å": 0, "conduction_spin_splitting_meV": 0, "conduction_spin_splitting_coefficient_α_eV_Å": 0}, "structure": {"cell": {"a": 6.37, "b": 8.586, "c": 9.074, "alpha": 98.62, "beta": 100.2, "gamma": 112.44}, "sites": [["Au", "2i", 0.0332, 0.7168, 0.6507], ["Sb", "1a", 0, 0, 0], ["Sb", "2i", 0.4729, 0.247, 0.6165], ["Xe", "2i", 0.2537, 0.6197, 0.8656], ["F", "1g", 0, 0.5, 0.5], ["F", "2i", 0.0311, 0.9523, 0.7898], ["F", "2i", 0.1419, 0.2413, 0.0206], ["F", "2i", 0.1577, 0.2408, 0.5479], ["F", "2i", 0.2269, 0.7442, 0.3121], ["F", "2i", 0.2941, 0.0003, 0.0738], ["F", "2i", 0.321, 0.004, 0.5822], ["F", "2i", 0.4006, 0.5081, 0.3487], ["F", "2i", 0.4249, 0.273, 0.816], ["F", "2i", 0.4886, 0.2297, 0.4101]], "relaxed_in": "r²SCAN+rVV10", "starting_structure": "a calculated one from the Materials Project"}, "ground_state": {"method": "r²SCAN+rVV10", "program": "dft", "energy_above_hull_meV_per_atom": 1, "magnetic_order": "none"}, "notes_on_the_results": {"notes": ["Without the coupling, neither edge is a threefold level that lies clear of the other bands, so no split-off energy is given.", "The remaining notes are on the crystal's structure and ground state.", "In our tests on compounds of Rh, Ir, Pd, Pt or Au with oxygen or a halogen, so narrow a gap in r²SCAN+rVV10 was typically 45 to 65% narrower than HSE06's, which may itself be too wide."]}, "run_times": {"this_property": ["r²SCAN single point (26 atoms, 24 k-points): 21 s on 4 vCPUs (AMD EPYC).", "r²SCAN single point (26 atoms, 96 k-points): 21 s on 16 vCPUs (AMD EPYC).", "r²SCAN single point with band energies, 2 runs (26 atoms, 60 k-points): 33 s (bands at 106 k-points) and 43 s (bands at 180 k-points) on 16 vCPUs (AMD EPYC).", "r²SCAN+SOC single point with band energies (26 atoms, 40 k-points, with a search for the band edges over many further k-points): 41 s on 16 vCPUs (AMD EPYC).", "Together these used 38 vCPU-minutes."]}}